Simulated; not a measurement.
{"formula": "SrV3O7", "space_group": "Pnma", "property": "core-level shift in X-ray photoemission", "of": {"line": "Sr 3d", "reference": "strontium, in space group 225"}, "method": {"name": "r²SCAN without a U or spin–orbit coupling, with a core electron taken out of one atom in a supercell of 88 atoms, and the valence electrons relaxed (ΔSCF). Our own script subtracts the reference crystal's result", "program": "VASP 6.6.1, with our DFT code and pydefect 0.10.1 for a charged supercell's images", "known_error": "Our only tests on magnets were ten lines of Fe, Co, Ni, NiO, Co₃Sn₂S₂, CuBi₂O₄ and VN (to which r²SCAN gives moments), of which divalent Cu's lay 1.5 eV below the measured one, and the others from 0.7 below to 0.4 above, while in ionic oxides without moments most lines were about 1 eV too high."}, "notes": ["The hole leaves the supercell charged. The screening part includes a correction of +0.49 eV for its periodic images, with the electrons' permittivity of 3.7 to 4.1 that our DFT code gives in PBEsol+U.", "Counted from the valence band's top, as the known error's measurements of such crystals are too, a shift tells as much of that top as of the atom's charge. Counted from the Fermi level, as most spectra are, the line would lie higher by up to that top's real distance from the conduction band. The top is r²SCAN's, whose error differs between kinds of state, so a small shift between two crystals with unlike tops may be the functional's.", "A positive shift is a higher binding energy than the reference's. The initial-state part is from the level's depth in the ground state, and the screening part is positive where the hole is screened less well than in the reference. Satellites, vibrations and surfaces are left out.", "The level's depth is from the crystal's own cell, and the screening part from two runs of the supercell with the same settings, with the hole and without. There the hole's atom is a species of its own, and the others may have softer PAW files.", "The reference was calculated at its measured structure.", "The remaining notes are on the crystal's structure and ground state.", "r²SCAN+U can choose the wrong magnetic order, or give one to a crystal that really has none.", "A U can give moments to a compound with one d electron that really has none, as it does the metal SrVO₃, and VO₂, whose ions really pair."], "structure": {"cell": {"a": 10.928, "b": 10.469, "c": 5.28}, "sites": [["Sr", "4c", 0.0726, 0.25, 0.2201], ["V", "4c", 0.2929, 0.25, 0.7257], ["V", "8d", 0.1897, 0.5178, 0.7308], ["O", "4c", 0.4414, 0.25, 0.7173], ["O", "8d", 0.0457, 0.5518, 0.7413], ["O", "8d", 0.2272, 0.1201, 0.4919], ["O", "8d", 0.2314, 0.1203, 0.9649]], "relaxed_in": "r²SCAN+U (U = 1 eV on V)", "starting_structure": "a calculated one from the Materials Project"}, "values": {"binding_energy_from_the_valence_band_top_eV": 133.26, "binding_energy_shift_eV": -0.94, "initial_state_part_eV": -2.8, "screening_part_eV": 1.86, "counted_from": "the valence band's top", "reference_counted_from": "the Fermi level"}, "ground_state": {"method": "r²SCAN+U", "program": "our DFT code", "energy_above_hull_meV_per_atom": 10, "magnetic_order": "antiferromagnetic"}, "notes_on_the_results": {"notes": ["The spins were started in the crystal's antiferromagnetic order, but without its U. The reference, strontium, is calculated with no moments allowed, so any shift includes what the moments themselves do."]}, "run_times": {"this_property": ["Our DFT code, PBEsol+U DFPT permittivity and Born charges with their ground state (44 atoms, 32 k-points, further k-points of its own for the field's response, spin-polarised): 3.0 min on 16 vCPUs (AMD EPYC).", "pydefect, image-charge correction: 3 s on 4 vCPUs (AMD EPYC).", "Its runs, timed or not, include those on its reference."]}}